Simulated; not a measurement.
{"formula": "HfTi2AuC", "space_group": "P4/mmm", "property": "orbital make-up of the electronic states", "method": {"name": "r²SCAN, with Löwdin's projections of the states", "program": "our DFT code", "known_error": "In our tests on 61 crystals, our DFT code and VASP agreed within 0.05 eV on a centre and 1 point on a share nine times in ten, but another choice of orbitals often changes a share by 10 to 60% of itself, and typically moves a centre by 0.1 eV, or by 0.3 for an early metal's d and 0.7 for a metal's p."}, "notes": ["Our DFT code projects the states on free atoms' orbitals, made orthogonal by Löwdin's method, and our own script averages over energy, so counts and shares are approximate.", "A shell's centre is the mean energy of the middle 80% of its filled states, over all its element's atoms, and its marks are the means around their 10% and 90% points. Its count includes its share of the bonds, so a formally empty shell has one too.", "Energies are from the Fermi level, and states are counted down to −12 eV, or −17 for Hf 5d, Ti 3d and C 2p. A shell may have gaps between its marks, so its centre is a mean and needn't be a level. Weight in a distant band can pull a mark far out, and the centre too.", "Densities of states are of both spins, and are converged to about 5%, except beside narrow peaks and in dips. Those at the Fermi level are averaged over about 0.1 eV, so beside a steep edge they take in its tail.", "The rest of the states lies in shells that aren't named, such as most elements' outer s, or in no orbital, as between the atoms. Most metals' empty p shells aren't projected on, so their neighbours' counts and shares take in part of that weight.", "These states are calculated without spin–orbit coupling, which would split Au 5d and Hf 5d."], "structure": {"cell": {"a": 4.185, "c": 4.421}, "sites": [["Hf", "1a", 0, 0, 0], ["Ti", "2e", 0, 0.5, 0.5], ["Au", "1c", 0.5, 0.5, 0], ["C", "1b", 0, 0, 0.5]], "relaxed_in": "r²SCAN", "starting_structure": "a calculated one from the Alexandria database"}, "values": {"filled_shells": {"Hf 5d": {"electrons_per_atom": 3.1, "centre_eV": -2.85, "lower_mark_eV": -7.0, "upper_mark_eV": -0.7}, "Ti 3d": {"electrons_per_atom": 2.8, "centre_eV": -2.12, "lower_mark_eV": -5.8, "upper_mark_eV": -0.5}, "Au 5d": {"electrons_per_atom": 9.5, "centre_eV": -5.09, "lower_mark_eV": -5.6, "upper_mark_eV": -4.2}, "C 2p": {"electrons_per_atom": 3.4, "centre_eV": -3.72, "lower_mark_eV": -5.8, "upper_mark_eV": -2.2}}, "states_at_the_fermi_level_per_eV_per_atom": 0.37, "mean_states_per_eV_per_atom_in_ranges_from_the_fermi_level": {"−1.5 to 0 eV": 0.71, "−0.3 to 0 eV": 0.34, "0 to 0.3 eV": 0.67, "0 to 1.5 eV": 0.87}, "shares_at_the_fermi_level_percent": {"Ti 3d": 74, "Hf 5d": 17, "Au 5d": 5, "C 2p": 2, "the rest": 2}, "states_at_the_fermi_level_per_eV_per_atom_of_its_element": {"Hf 5d": 0.31, "Ti 3d": 0.67, "Au 5d": 0.09, "C 2p": 0.041}}, "ground_state": {"method": "r²SCAN", "program": "our DFT code", "energy_above_hull_meV_per_atom": 33, "magnetic_order": "none"}, "notes_on_the_results": {"notes": ["Within 1.5 eV of the Fermi level the density of states, per eV and atom and averaged over about 0.1 eV, is highest (1.39) at −0.85 eV. It stays above half of that from −1.38 to −0.58 eV. Within 1.5 eV of the Fermi level it is lowest (0.31) at −0.40 eV."]}, "run_times": {"this_property": ["Our DFT code, r²SCAN single point with density of states (5 atoms, 648 k-points, 3,840-point k-mesh for the density of states): 24 s on 4 vCPUs (AMD EPYC)."]}}